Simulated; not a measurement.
{"formula": "Na2Mn2(C2O4)(SO3)2·2H2O", "space_group": "C2/c", "property": "magnetic ground state among collinear orders", "method": {"name": "r²SCAN+U+rVV10 (U = 1.7 eV on Mn)", "program": "dft", "known_error": "On oxides and halides with a U in our tests, it told rightly whether a magnet has a net moment or is an antiferromagnet in 158 of 184, missed measured ordered moments by 0.3 μB on average, and gave an order to 10 of 11 that really have none. Its competing phases and elements may have used any of our builds. Put on one zero, their energies agreed within 0.13 meV per atom in nine of ten, but about one magnetic run in fifty ended in another state."}, "notes": ["The moments are spins alone, and a site's is that within a sphere whose radius is about 0.4 of its atom's shortest bond.", "A label such as O6 counts that element's sites, in the structure's order.", "In our tests on oxides of divalent Mn or Ni, the gap in r²SCAN with a U was mostly too narrow, by up to 1.8 eV."], "caution": "Some of these results are doubtful; see the notes after them.", "values": {"magnetic_order": "antiferromagnetic", "kind_of_order_is_decided_in_this_method": true, "net_moment_μB_per_formula_unit": 0.0, "site_moments_μB": {"Mn": [4.25, -4.25], "O6": [0.03, -0.03]}, "list_of_orders": [{"order": "the ground state's order (spins opposed in none of the Mn–Mn pairs at 3.48 Å, half at 5.11 Å and all at 5.74 Å)", "energy_meV_per_magnetic_atom": -4.0}, {"order": "spins opposed in all of the Mn–Mn pairs at 3.48 Å, none at 5.11 Å and all at 5.74 Å", "energy_meV_per_magnetic_atom": -3.8}, {"order": "spins opposed in none of the Mn–Mn pairs at 3.48 Å, all at 5.11 Å and all at 5.74 Å", "energy_meV_per_magnetic_atom": -3.4}, {"order": "spins opposed in all of the Mn–Mn pairs at 3.48 Å, all at 5.11 Å and all at 5.74 Å", "energy_meV_per_magnetic_atom": -3.3}, {"order": "parallel spins", "energy_meV_per_magnetic_atom": 0}]}, "structure": {"cell": {"a": 17.078, "b": 6.262, "c": 11.387, "beta": 114.94}, "sites": [["Na", "8f", 0.0882, 0.178, 0.0984], ["Mn", "8f", 0.1852, 0.3951, 0.8632], ["H", "8f", 0.0758, 0.2384, 0.528], ["H", "8f", 0.0943, 0.163, 0.4132], ["C", "8f", 0.0007, 0.3653, 0.8186], ["S", "8f", 0.2417, 0.1295, 0.3588], ["O", "8f", 0.0574, 0.1339, 0.4579], ["O", "8f", 0.0714, 0.3622, 0.676], ["O", "8f", 0.0732, 0.3647, 0.9131], ["O", "8f", 0.159, 0.2588, 0.3328], ["O", "8f", 0.227, 0.9482, 0.7237], ["O", "8f", 0.2309, 0.074, 0.9286]], "relaxed_in": "r²SCAN+U+rVV10 (U = 1.7 eV on Mn)", "starting_structure": "a measured one from the Crystallography Open Database"}, "ground_state": {"method": "r²SCAN+U+rVV10", "program": "dft", "energy_above_hull_meV_per_atom": 94}, "notes_on_the_results": {"notes": ["By their coarse meshes of k-points, the list's energies can be several meV off.", "Spins are parallel out to 3.48 Å, and opposed in half of the Mn–Mn pairs at 5.11 Å and in all at 5.34 Å. The spins form (111) layers 1.5 to 1.6 Å apart, three up and three down.", "This is the lowest state found from 13 collinear starts. The list's distances and energies, per Mn, are from rougher runs with fewer k-points, on the structure relaxed from parallel spins. With the full k-points, and relaxed only where that promised a gain, this state lies 4.0 meV per Mn below parallel spins. Relaxing this order promised next to no gain, so its structure is the one to which the parallel start relaxed. The list leaves out further states, from −3.1 up."]}}